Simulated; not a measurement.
{"formula": "SrCa2As2", "space_group": "P-3m1", "property": "Seebeck coefficient against doping and temperature", "of": {"carriers": "electrons"}, "method": {"name": "Boltzmann equation at a constant relaxation time, on HSE06's bands with spin–orbit coupling, as our own script fitted them to its levels and r²SCAN's", "program": "The DFT code and BoltzTraP2 26.3.1", "known_error": "In our only tests with gaps over 1 eV in r²SCAN, on three oxides and TiCoSb, whose gaps reach 2.2 eV, it fell short of all 14 measured coefficients, typically by a third."}, "notes": ["BoltzTraP2 interpolated the bands from 166 k-points that symmetry leaves distinct, and misses further points near the edges by about 4 meV.", "Each mass is that of one parabolic band with as many electrons and the same conductivity or Seebeck coefficient.", "The values without an axis are for grains of all orientations side by side.", "While one sign of carrier conducts, the coefficient depends on how the relaxation time changes with energy, and not on its length. The second set of values has scattering in proportion to the density of states, which in doped crystals missed measurements by more, nearly always falling short, and sometimes had the wrong sign.", "The highest power factor is sought among the dopings of 10¹⁷ to 10²¹ per cm³ that give the coefficient the carriers' own sign, and leave the Fermi level within 0.5 eV of the gap.", "Doping only moves the Fermi level in the static crystal's bands, which is crude at 10²¹ per cm³. Phonon drag and polarons are left out, and whether the crystal can be so doped or so heated isn't calculated.", "The remaining notes are on the crystal's structure and ground state.", "The gap in r²SCAN+rVV10 is typically 20 to 30% too narrow, by our tests."], "values": {"net_doping_per_cm3": [1e+18, 1e+19, 1e+20, 1e+21], "seebeck_coefficient_microvolt_per_K": {"300 K": [-546, -350, -166, -53], "600 K": [-643, -446, -253, -100], "900 K": [-701, -503, -308, -134]}, "seebeck_coefficient_with_scattering_by_density_of_states_microvolt_per_K": {"300 K": [-492, -296, -120, -8], "600 K": [-581, -384, -192, -45], "900 K": [-636, -438, -243, -80]}, "seebeck_coefficient_by_axis_microvolt_per_K": {"a": {"300 K": [-545, -348, -164, -48], "600 K": [-638, -440, -248, -92], "900 K": [-694, -496, -300, -127]}, "c": {"300 K": [-549, -353, -170, -67], "600 K": [-658, -460, -269, -118], "900 K": [-720, -522, -326, -149]}}, "conductivity_over_relaxation_time_1e18_per_ohm_m_s": {"300 K": [0.041, 0.4, 3.9, 32], "600 K": [0.037, 0.36, 3.6, 30], "900 K": [0.033, 0.32, 3.2, 28]}, "conductivity_over_relaxation_time_by_axis_1e18_per_ohm_m_s": {"a": {"300 K": [0.045, 0.45, 4.4, 33], "600 K": [0.04, 0.4, 3.9, 31], "900 K": [0.035, 0.34, 3.4, 28]}, "c": {"300 K": [0.031, 0.31, 3.0, 29], "600 K": [0.03, 0.3, 2.9, 29], "900 K": [0.029, 0.29, 2.8, 27]}}, "fermi_level_above_the_conduction_band_bottom_eV": {"300 K": [-0.1, -0.04, 0.04, 0.2], "600 K": [-0.26, -0.14, -0.01, 0.19], "900 K": [-0.44, -0.26, -0.08, 0.16]}, "conductivity_mass_in_electron_masses": {"300 K": [0.7, 0.7, 0.72, 0.89], "600 K": [0.77, 0.77, 0.79, 0.94], "900 K": [0.87, 0.87, 0.88, 1.0]}, "seebeck_mass_in_electron_masses": {"300 K": [1.5, 1.5, 1.5, 1.8], "600 K": [1.6, 1.6, 1.6, 1.8], "900 K": [1.7, 1.7, 1.7, 1.7]}, "highest_power_factor_over_relaxation_time_1e10_W_per_m_K2_s": {"300 K": 11, "600 K": 31, "900 K": 51}, "doping_at_that_power_factor_per_cm3": {"300 K": 2e+20, "600 K": 6e+20, "900 K": 8e+20}, "seebeck_coefficient_at_that_power_factor_microvolt_per_K": {"300 K": -132, "600 K": -131, "900 K": -152}, "gap_of_these_bands_eV": 2.14}, "structure": {"cell": {"a": 4.798, "c": 7.574}, "sites": [["Sr", "1a", 0, 0, 0], ["Ca", "2d", "1/3", "2/3", 0.3532], ["As", "2d", "1/3", "2/3", 0.7575]], "relaxed_in": "r²SCAN+rVV10", "starting_structure": "a calculated one from the Alexandria database"}, "ground_state": {"method": "r²SCAN+rVV10", "program": "dft", "energy_above_hull_meV_per_atom": 0, "magnetic_order": "none"}, "notes_on_the_results": {"notes": ["The bands are r²SCAN's, corrected by a fit to HSE06's own levels at 55 k-points. Near the edges the fit misses a point that is left out of it by about 4 meV, on average.", "The bands have a gap of 2.14 eV, against a gap of 1.87 eV in r²SCAN with spin–orbit coupling.", "Within 0.3 eV of their bottom, the conduction bands have minima at M (3 valleys), at K (2 valleys, 0.23 eV higher) and at Γ (one valley, 0.27 eV higher). Valleys with a barrier of under 15 meV between them count as one."]}, "run_times": {"this_property": ["r²SCAN single point, 2 runs (5 atoms): 5 s (75 k-points) and 8 s (288 k-points) on 4 vCPUs (AMD EPYC).", "r²SCAN single point with band energies, 2 runs (5 atoms, 75 k-points): 7 s (bands at 21 k-points) and 10 s (bands at 68 k-points) on 4 vCPUs (AMD EPYC).", "r²SCAN+SOC single point with band energies, 5 runs (5 atoms, 75 k-points): from 7 s (bands at 7 k-points) to 17 s (bands at 38 k-points) on 4 vCPUs (AMD EPYC), summing to 62 s.", "r²SCAN+SOC single point with band energies (5 atoms, 75 k-points, bands at 106 k-points): 15 s on 16 vCPUs (AMD EPYC).", "Gaussian-process model of a hybrid's correction to the bands, 3 runs: 1 s each on 4 vCPUs (AMD EPYC), summing to 3 s.", "HSE06+SOC single point with band energies, 2 runs (5 atoms, 36 k-points, light settings): 53 s (bands at 20 k-points) and 57 s (bands at 28 k-points) on 16 vCPUs (AMD EPYC).", "BoltzTraP2, band interpolation and Boltzmann transport (5 atoms, 8 bands, 166 irreducible k-points): 5 s on 4 vCPUs (AMD EPYC).", "BoltzTraP2, band interpolation and search for valleys (5 atoms, 8 bands, 166 irreducible k-points): 3 s on 4 vCPUs (AMD EPYC).", "Together these used 40 vCPU-minutes."]}}